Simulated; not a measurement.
{"subject": "Segregation of Cu in place of Mo to the coincidence interface of tetragonal MoSi2(110) with bcc Ta(110)", "series": ["Guests in place of Mo at the coincidence interface of tetragonal MoSi2(110) with bcc Ta(110), in which the guest changes", "Cu in place of Mo at the interfaces of MoSi2 (C11b), in which the other material or the faces that meet changes"], "method": "Plane-wave PAW r²SCAN, at a cutoff of 450 eV, with no spin–orbit coupling, zero-point energy or entropy. The periodic cell has 164 sites and one guest for every 1.06 nm² of the interface, 9.1 Å from its images. Its size is fixed, and its second interface, whose atoms are held, is 13.6 Å away across the MoSi2. The learned potential PET-MAD proposed forms at the interface from 30 starts. r²SCAN relaxed 4 of those forms, mostly the likeliest to be lowest. The perfect crystal, in a cell of 81 sites, was searched likewise. Throughout, the perfect crystal included, the guest replaces one Mo atom. It may prefer another sort of site, which isn't compared here. A guest beside a vacancy wasn't tried, and a large one may lie lower there. Nor was it tried on the sites of the Ta or inside that, where it may lie lower. Relaxations ran to 0.015 eV/Å, looser than the program's default, on 4 k-points with a Gaussian smearing of 0.25 eV. Each energy is a single point on 22 k-points, at a smearing of 0.15 eV, with a search for lower electronic states, extrapolated to no smearing. In those the program solves a few k-points and interpolates to the rest, which isn't its default, and the search's trials take a coarser mesh. The other cells' meshes are about as dense. The other methods are such single points on r²SCAN's lowest structures, scaled to their own volume of MoSi2: PBEsol (360 eV, lengths × 0.9978) and RPBE (360 eV, lengths × 1.0101). Neighbours are an element's atoms up to 1.25 times as far as its nearest. A segregation energy is a form's energy less that of the guest's lowest form in the perfect crystal, so a negative one means that the interface binds it. The perfect crystal's lowest form was also relaxed in r²SCAN in a cell of 432 sites. That changes its lowest energy by -0.04 eV in r²SCAN, -0.04 eV in PBEsol and -0.03 eV in RPBE, and the segregation energies count from there. Whether the guest would dissolve or precipitate isn't tested.", "known_errors": "In our tests on 6 cases at interfaces, twice the area moved the lowest segregation energy by 0.04 eV on average (8% of the mean size, and at most 0.11 eV), and the change in the work of separation by 0.07 eV on average (8% of the mean size, and at most 0.18 eV). Harder searches on other potentials found a form over 0.05 eV lower, in the bulk or at the interface, in none of 20 random cases, and on the faces in 4 of 20. None of those tests had a compound wire or SiO2. In MoSi2 and WSi2 a defect's energy can converge slowly with the cell's size. So a weak binding's sign may differ at a lower coverage. ", "lab_check": "Too few measurements could be compared to pass or fail our segregation energies at interfaces. Against the only one, a loosely measured enthalpy at Al's interface with Al₂O₃, r²SCAN bound the guest too weakly, by 57% of the measured size.", "clean_interface": {"method": "r²SCAN", "surface_cells_of_wire_and_partner": [3, 7], "angle_between_their_shortest_lattice_vectors_deg": 24.7, "wire_strain_percent": 0, "partner_principal_strains_percent": [1.4, -3.1], "wire_thickness_A": 13.6, "partner_thickness_A": 9.4, "wire_atoms_in_a_full_layer": 18, "wire_atoms_added_at_the_interface": 0, "wires_outer_layers": [{"atoms": 18, "spacing_from_the_partners_first_layer_A": 2.33}], "pairs_across_the_interface": {"Mo-Ta": {"shortest_A": 2.72, "within_3.89_A": {"pairs_per_nm2": 18.8, "mean_A": 3.07}}, "Si-Ta": {"shortest_A": 2.63, "within_3.37_A": {"pairs_per_nm2": 26.4, "mean_A": 2.77}}}, "work_of_separation_J_m2": 4.39, "work_of_parting_one_layer_within_the_wire_J_m2": 3.89, "found_by": "learned potentials' searches over translations and the number of the wire's formula units, with the lowest forms relaxed in r²SCAN. The orientation and termination were chosen, and the interface was kept sharp."}, "in_the_perfect_crystal": [{"form": "in place of Mo", "r²SCAN": {"site_without_the_guest": {"neighbours": "10 Si at a mean 2.60 Å and 4 Mo at a mean 3.20 Å", "Voronoi_volume_A3": 13.3}, "guest_to_neighbours_A": {"Si": [2.61, 2.61, 2.62, 2.62, 2.62, 2.62, 2.62, 2.62, 2.65, 2.65], "Mo": [3.22, 3.22, 3.23, 3.23]}, "guest_Voronoi_volume_A3": 13.6, "largest_move_of_the_host_A": 0.03, "guest_Bader_charge_e": 0.01}}], "at_the_interface": [{"form": "in place of Mo, 1.2 Å from the plane", "such_places_per_nm2": 3.77, "r²SCAN": {"site_without_the_guest": {"neighbours": "8 Si at a mean 2.59 Å, 3 Ta at a mean 2.99 Å and 2 Mo at a mean 3.15 Å", "Voronoi_volume_A3": 13.9}, "guest_to_neighbours_A": {"Si": [2.45, 2.48, 2.57, 2.61, 2.63, 2.67, 2.74, 2.74], "Ta": [2.81, 2.98, 3.3], "Mo": [2.99, 3.11]}, "guest_Voronoi_volume_A3": 14.1, "largest_move_of_the_host_A": 0.12, "guest_Bader_charge_e": -0.24, "segregation_energy_eV": -1.73}}, {"form": "in place of Mo, 1.2 Å from the plane (the roomiest site)", "such_places_per_nm2": 1.88, "r²SCAN": {"site_without_the_guest": {"neighbours": "8 Si at a mean 2.61 Å, 2 Ta at a mean 2.79 Å and 2 Mo at a mean 3.16 Å", "Voronoi_volume_A3": 14.0}, "guest_to_neighbours_A": {"Si": [2.42, 2.42, 2.54, 2.54, 2.72, 2.72, 2.73, 2.73], "Ta": [2.87, 2.87], "Mo": [2.98, 2.98]}, "guest_Voronoi_volume_A3": 13.7, "largest_move_of_the_host_A": 0.16, "guest_Bader_charge_e": -0.28, "segregation_energy_eV": -1.68}}, {"form": "in place of Mo, 3.4 Å from the plane", "such_places_per_nm2": 3.77, "r²SCAN": {"site_without_the_guest": {"neighbours": "10 Si at a mean 2.61 Å and 4 Mo at a mean 3.17 Å", "Voronoi_volume_A3": 13.4}, "guest_to_neighbours_A": {"Si": [2.59, 2.6, 2.62, 2.62, 2.63, 2.64, 2.65, 2.68, 2.69, 2.69], "Mo": [3.0, 3.1, 3.29, 3.34]}, "guest_Voronoi_volume_A3": 13.7, "largest_move_of_the_host_A": 0.14, "guest_Bader_charge_e": 0.03, "segregation_energy_eV": -0.19}}, {"form": "in place of Mo, 3.4 Å from the plane (the tightest site)", "such_places_per_nm2": 1.88, "r²SCAN": {"site_without_the_guest": {"neighbours": "10 Si at a mean 2.61 Å and 4 Mo at a mean 3.19 Å", "Voronoi_volume_A3": 13.4}, "guest_to_neighbours_A": {"Si": [2.59, 2.59, 2.59, 2.59, 2.63, 2.63, 2.63, 2.63, 2.72, 2.72], "Mo": [3.2, 3.2, 3.2, 3.2]}, "guest_Voronoi_volume_A3": 13.7, "largest_move_of_the_host_A": 0.09, "guest_Bader_charge_e": 0.02, "segregation_energy_eV": -0.07}}], "lowest_form": {"segregation_energy_eV": {"r²SCAN": -1.73, "PBEsol": -1.55, "RPBE": -1.49}, "agreement": "The methods agree on the sign. In r²SCAN, PBEsol and RPBE the interface binds the guest. They span 0.24 eV, or 14% of the largest."}, "cohesion": {"method": "The cell is parted between its two materials by 13 Å of vacuum, with a dipole correction, and relaxed. The change in the work of separation is the guest's energy on the faces less that in its lowest form at the interface (Rice and Wang's measure), so a positive one strengthens it and a negative one embrittles it. This is ideal brittle parting, with no plasticity, and it matters only as far as the guest gathers there. r²SCAN relaxed 2 of the potential's forms on the faces. The two materials stay joined at the cell's second interface.", "lab_check": "This sort missed its lab check, of the sign of a guest's effect on adhesion. With the guest in the lowest form that counted on either face, r²SCAN (in some cases r²SCAN+rVV10) had the right sign in 12 of 13 cases where it lowers a measured adhesion, and in 6 of 11 where it raises one (3 of 11 before we found values on oxides' faces unsound, and stopped counting them). With the guest kept on the wire's face those were 9 of 13 and 9 of 11. Most of the measurements are loose, and a bare face can be far more reactive than a real one.", "with_the_guest_on_the_face_of_the_wire": {"form": "in place of Mo, 0.3 Å beneath the outermost plane of the face of MoSi2, though open to the vacuum", "r²SCAN": {"site_without_the_guest": {"neighbours": "8 Si at a mean 2.59 Å and 2 Mo at a mean 3.15 Å"}, "guest_to_neighbours_A": {"Si": [2.4, 2.4, 2.63, 2.63, 2.64, 2.64, 2.66, 2.66], "Mo": [2.98, 2.98]}, "largest_move_of_the_host_A": 0.1, "guest_Bader_charge_e": -0.21, "change_in_work_function_eV": 0.19, "segregation_energy_eV": -3.1}, "change_in_work_of_separation_eV_per_guest": {"r²SCAN": -1.37, "PBEsol": -1.39, "RPBE": -1.27}, "at_this_coverage": {"r²SCAN": {"J_m2": -0.21, "percent_of_the_clean_work": -4.7}}, "agreement": "The methods agree on the sign. In r²SCAN, PBEsol and RPBE it lowers the work of separation of the interface. They span 0.12 eV, or 9% of the largest."}, "with_the_guest_on_the_face_of_the_other_material": {"form": "1.9 Å beyond the outermost plane of the face of Ta, with one Mo site left empty on the other face", "r²SCAN": {"site_without_the_guest": {"neighbours": "8 Si at a mean 2.59 Å and 2 Mo at a mean 3.15 Å"}, "guest_to_neighbours_A": {"Ta": [2.58, 2.58, 2.88, 2.89]}, "largest_move_of_the_host_A": 0.08, "guest_Bader_charge_e": -0.46, "change_in_work_function_eV": -0.2, "segregation_energy_eV": -1.89}, "change_in_work_of_separation_eV_per_guest": {"r²SCAN": -0.16, "PBEsol": -0.05, "RPBE": -0.36}, "at_this_coverage": {"r²SCAN": {"J_m2": -0.02, "percent_of_the_clean_work": -0.5}}, "agreement": "In r²SCAN and RPBE it lowers the work of this parting, which isn't the easiest. In PBEsol the value is within 0.05 eV of zero. They span 0.31 eV, or 86% of the largest."}, "notes_on_the_results": {"doubts": ["The clean MoSi2 parts more easily within itself, so this isn't where the joint would break, and its own atoms may also gain by staying on the other face."]}}, "structure": {"about": "The lowest form at the interface, relaxed in r²SCAN, in Å, from the guest outwards. The interface is normal to z.", "cell": [[-4.539, 7.837, 0.0], [-9.013, -7.837, 0.0], [0.0, 0.0, 23.066]], "atoms": "Cu 0.00 0.00 0.00; Si 1.13 0.55 -2.11; Si -1.11 -0.73 -2.10; Si -0.02 -2.55 0.29; Si 2.34 1.14 0.26; Si -0.05 2.61 0.24; Si 2.28 -1.38 0.19; Si -2.34 -1.39 0.29; Si -2.33 1.40 0.29; Ta 0.85 -1.01 2.49; Ta -1.73 0.10 2.43; Mo -1.12 1.86 -2.05; Mo 1.13 -2.04 -2.06; Ta 1.13 1.87 2.47; Si 1.12 3.16 -2.06; Si -3.38 0.58 -2.02; Si 3.40 -0.76 -2.07; Si -1.11 -3.35 -2.03; Ta -1.44 2.93 2.52; Ta -2.02 -2.64 2.61; Mo 0.01 -0.09 -4.32; Mo 3.38 1.83 -2.03; Mo 2.28 3.76 0.11; Mo -3.35 -2.04 -2.00; Mo -2.28 3.89 0.10; Mo -4.51 -0.08 0.18; Mo 4.54 -0.16 0.11; Mo -2.24 -4.01 0.18; Ta 0.49 -3.80 2.53; Ta 3.75 0.85 2.53; Ta 3.41 -2.02 2.50; Ta -0.29 1.03 4.87; Si -0.01 2.51 -4.32; Si -2.25 1.22 -4.31; Si 2.28 1.22 -4.32; Si -1.12 4.47 -2.07; Si 0.03 5.07 0.22; Si -2.26 -1.41 -4.32; Si 2.26 -1.41 -4.32; Si 0.02 -2.70 -4.32; Si 4.58 2.37 0.30; Ta -4.30 1.27 2.62; Si 1.14 -4.65 -2.05; Ta -0.57 -1.77 4.91; Si 0.00 -5.27 0.25; Si -4.51 -2.76 0.23; Ta 2.27 -0.10 4.91; Ta -4.63 -1.47 2.60; Ta 1.45 4.75 2.52; Ta -3.17 -0.66 4.93; Si 3.39 4.46 -2.06; Ta 4.08 3.64 2.53; Si -5.63 -0.76 -2.03; Ta 1.99 -2.90 4.91; Si 5.66 0.54 -2.05; Ta -2.87 2.13 4.94; Si -3.35 -4.69 -2.03; Ta 2.58 2.72 4.91; Mo -2.26 3.82 -4.31; Mo 2.27 3.82 -4.32; Mo 1.14 5.76 -2.07; Mo -4.50 -0.10 -4.31; Ta 0.01 3.82 4.92; Mo 4.53 -0.09 -4.32; Mo -2.24 -4.01 -4.31; Mo -1.11 -5.97 -2.03; Ta -2.38 -5.38 2.61; Si 2.30 6.29 0.29; Si 1.13 0.55 -6.59; Si 0.01 5.14 -4.32; Si -1.11 -0.74 -6.59; Si 4.51 2.51 -4.31; Si -4.48 -2.70 -4.31; Ta -0.91 -4.57 4.93; Ta 6.36 -0.28 2.53; Si 0.01 -5.33 -4.31; Mo -1.13 1.87 -6.57; Ta -3.52 -3.45 4.93; Mo 1.14 -2.05 -6.57; Ta 4.85 -1.20 4.90; Si -2.22 -6.67 0.23; Ta 5.18 1.60 4.95; Ta 0.85 -0.94 7.26; Si 1.15 3.18 -6.58; Si -3.39 0.55 -6.59; Ta -1.73 0.17 7.22; Si 3.42 -0.74 -6.58; Si -1.12 -3.37 -6.59; Ta 1.15 1.86 7.24; Ta -5.79 0.46 4.94; Mo 3.40 1.86 -6.57; Mo -3.37 -2.05 -6.58; Ta 2.91 5.51 4.94; Ta -2.05 -2.61 7.23; Ta -1.42 2.97 7.26; Si -1.14 4.47 -6.58; Si 2.25 6.43 -4.31; Si 1.16 -4.66 -6.58; Ta 0.53 -3.74 7.24; Ta 3.71 0.76 7.27; Si -2.21 -6.62 -4.31; Ta 3.42 -2.05 7.24; Ta -4.32 1.30 7.24; Si 3.38 4.47 -6.58; Si -5.61 -0.74 -6.58; Si 5.65 0.55 -6.58; Si -3.35 -4.66 -6.58; Ta -4.66 -1.49 7.24; Ta 1.44 4.67 7.26; Mo 1.13 5.78 -6.57; Mo 0.00 -0.08 -8.83; Mo -1.10 -5.97 -6.58; Ta 4.03 3.56 7.23; Si 0.01 2.52 -8.83; Si 2.27 1.21 -8.83; Si -2.25 1.23 -8.84; Si 2.28 -1.40 -8.83; Si 0.02 -2.69 -8.84; Si -2.25 -1.38 -8.87; Ta -2.39 -5.41 7.24; Ta 6.31 -0.36 7.23; Ta -0.29 0.94 9.65; Ta -0.64 -1.88 9.64; Mo 2.28 3.81 -8.83; Mo -2.27 3.84 -8.83; Mo 4.55 -0.11 -8.83; Ta 2.28 -0.09 9.68; Mo -4.50 -0.09 -8.86; Mo -2.23 -4.01 -8.86; Ta -3.19 -0.69 9.57; Si 0.00 5.13 -8.83; Si 4.53 2.50 -8.84; Ta -2.91 2.04 9.64; Ta 1.98 -2.98 9.65; Si -4.48 -2.72 -8.87; Si 0.02 -5.30 -8.87; Ta 2.57 2.79 9.65; Ta 0.01 3.82 9.68; Ta -0.92 -4.60 9.57; Ta -3.54 -3.42 9.57; Ta 4.84 -1.13 9.65; Ta 5.20 1.69 9.64; Si 2.26 6.42 -8.84; Si 1.12 0.63 -11.11; Ta -5.81 0.50 9.57; Mo -1.14 1.93 -11.02; Mo 1.13 -1.99 -11.02; Si -1.16 -0.60 -11.18; Si -2.21 -6.64 -8.87; Ta 2.93 5.61 9.64; Si 1.17 3.10 -11.11; Si -3.39 0.60 -11.12; Si 3.44 -0.82 -11.11; Si -1.12 -3.32 -11.12; Mo 3.43 1.81 -11.02; Mo -3.36 -2.05 -11.08; Si -1.15 4.55 -11.11; Si 1.11 -4.52 -11.18; Mo 1.16 5.72 -11.02; Si 3.45 4.33 -11.18; Si -5.61 -0.79 -11.12; Si -3.34 -4.71 -11.12; Si 5.72 0.41 -11.18; Mo -1.09 -5.97 -11.08"}, "run_times": ["relaxations with the learned potential PET-MAD, which propose the guest's sites, 3 runs (81 to 164 atoms): 52 to 164 s each on 16 vCPUs (AMD EPYC).", "r²SCAN relaxation, 13 runs (81 to 164 atoms): 65 to 996 s each on 8 vCPUs (AMD EPYC, AMD EPYC 9755, Intel Xeon).", "r²SCAN single point, with a search for lower electronic states, in the DFT code, 4 runs (81 atoms): 231 to 467 s each on 8 vCPUs (AMD EPYC, Intel Xeon).", "PBEsol stresses of the perfect crystal, for its lattice, in the DFT code (3 atoms): 20 s on 16 vCPUs (AMD EPYC).", "PBEsol single point, with a search for lower electronic states, in the DFT code, 4 runs (81 atoms): 82 to 170 s each on 8 vCPUs (AMD EPYC).", "RPBE stresses of the perfect crystal, for its lattice, in the DFT code (3 atoms): 19 s on 16 vCPUs (AMD EPYC).", "RPBE single point, with a search for lower electronic states, in the DFT code, 4 runs (81 atoms): 97 to 135 s each on 8 vCPUs (AMD EPYC).", "r²SCAN single point, with a search for lower electronic states, in the DFT code, 2 runs (164 atoms): 55 to 122 s each on one H200.", "r²SCAN single point, with a search for lower electronic states, in the DFT code, 8 runs (164 to 432 atoms): 56 to 100 s each on one H100.", "PBEsol single point, with a search for lower electronic states, in the DFT code, 7 runs (164 to 432 atoms): 31 to 47 s each on one H100.", "RPBE single point, with a search for lower electronic states, in the DFT code, 7 runs (164 to 432 atoms): 31 to 46 s each on one H100.", "rev-vdW-DF2 stresses of the perfect crystal, for its lattice, in the DFT code (3 atoms): 36 s on 16 vCPUs (Intel Xeon).", "rev-vdW-DF2 single point, with a search for lower electronic states, in the DFT code, 2 runs (81 atoms): 104 to 126 s each on 8 vCPUs (AMD EPYC).", "r²SCAN relaxation (432 atoms): 20 s on one H100.", "rev-vdW-DF2 single point, with a search for lower electronic states, in the DFT code, 2 runs (432 atoms): 35 to 36 s each on one H100."]}